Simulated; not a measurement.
{"formula": "Ag3Bi3TiS8", "space_group": "R-3m", "property": "relaxed structure and formation energy", "method": {"name": "r²SCAN", "program": "dft", "known_error": "On compounds other than oxides and halides in our tests, it missed measured formation enthalpies by 0.06 eV per atom and volumes by 1.6% on average. Its competing phases and elements may have used any of our builds. Put on one zero, their energies agreed within 0.13 meV per atom in nine of ten, but about one magnetic run in fifty ended in another state."}, "notes": ["A learned potential took the relaxation's first steps, and DFT finished it. No distortion of lower symmetry was looked for, except any that an order of spins or orbitals brings, so the crystal may be unstable against one.", "The values with spin–orbit coupling rest on a further run, with no atom moved. All the others leave it out. In our tests on four compounds of Pb, formation energies lay 0.12 eV per atom below measured enthalpies on average without the coupling, and 0.03 below with it.", "The hull is built from a list of measured and predicted phases of these elements, in the same method. Most of those were relaxed by a learned potential and then loosely by DFT, which in a few left the potential's cell as it was.", "In our tests the cohesive energies of 22 transition metals missed by 0.4 eV per atom on average, and a compound carries its elements' errors in proportion.", "Without spin–orbit coupling, which lowers free atoms of Tl, Pb, Bi and Po, the cohesive energy is too high.", "A label such as S1 counts that element's sites, in the structure's order.", "Our list of phases has no other structure of this formula, so none was compared.", "r²SCAN puts Cu's and Ag's filled d levels too high, so such a compound's gap is typically 0.6 to 1.1 eV too narrow, and can close."], "caution": "Some of these results are doubtful; see the notes after them.", "structure": {"cell": {"a": 7.88, "c": 19.103}, "sites": [["Ag", "9d", 0.5, 0, 0.5], ["Bi", "9e", 0.5, 0, 0], ["Ti", "3a", 0, 0, 0], ["S", "6c", 0, 0, 0.2455], ["S", "18h", 0.1483, 0.8517, 0.0756]], "relaxed_in": "r²SCAN", "before_relaxation": {"source": "a calculated one from the Alexandria database", "space_group": "R-3m", "cell": {"a": 7.907, "c": 19.277}, "sites": [["Ag", "9d", 0.5, 0, 0.5], ["Bi", "9e", 0.5, 0, 0], ["Ti", "3a", 0, 0, 0], ["S", "6c", 0, 0, 0.245], ["S", "18h", 0.1479, 0.8521, 0.0754]]}}, "values": {"formation_energy_eV_per_atom": -0.526, "energy_above_hull_meV_per_atom": 30, "cohesive_energy_eV_per_atom": 3.44, "band_gap_eV": 0.63, "gap_is_direct": false, "least_direct_gap_eV": 0.68, "density_g_per_cm3": 6.09, "volume_Å3_per_atom": 22.83, "magnetic_order": "none", "formation_energy_with_spin_orbit_eV_per_atom": -0.463, "band_gap_with_spin_orbit_eV": 0.55, "least_direct_gap_with_spin_orbit_eV": 0.58, "dimensions_of_bonding": 3, "is_polar": false, "nearest_neighbours_Å": {"Ti–S": 2.49, "Ag–S": 2.73, "Bi–S": 2.81}, "neighbours": {"Ag": "6 S (2 at 2.73 and 4 at 2.77 Å) [AgS₆ octahedron, angles 78 to 102°]", "Bi": "6 S (4 at 2.81 and 2 at 2.83 Å) [BiS₆ octahedron, angles 78 to 102°]", "Ti": "6 S at 2.49 Å [TiS₆ octahedron]", "S1": "3 Ag at 2.73 Å and 3 Bi at 2.83 Å", "S2": "1 Ti at 2.49 Å, 2 Ag at 2.77 Å and 2 Bi at 2.81 Å"}, "shortest_distances_of_other_pairs_Å": {"Ag–Bi": 3.91, "Ag–Ti": 3.91, "Ag–Ag": 3.94, "Bi–Bi": 3.94, "Bi–Ti": 3.94}, "lowest_mixture_of_other_formulas": [{"formula": "AgBiS2", "space_group": "P3_121", "share_of_atoms": 0.8, "formation_energy_eV_per_atom": -0.32, "structure_is_from": "our own calculations"}, {"formula": "TiS2", "space_group": "P-3m1", "share_of_atoms": 0.2, "formation_energy_eV_per_atom": -1.498, "structure_is_from": "the Materials Project"}], "energy_above_that_mixture_meV_per_atom": 30}, "notes_on_the_results": {"notes": ["With a gap as narrow as this crystal's, r²SCAN can put the wrong valley lowest, as it does in Ge.", "Through its 6 S, Ag shares edges with 4 Ag, 4 Bi and 2 Ti, and corners with 6 Bi. Through its 6 S, Bi shares edges with 4 Ag, 4 Bi and 2 Ti, and corners with 6 Ag. Through its 6 S, Ti shares edges with 6 Ag and 6 Bi.", "The formation energy is relative to fcc Ag, rhombohedral Bi, ω-Ti (lower in r²SCAN than its usual form) and orthorhombic S₈.", "No moments survive from a start with parallel spins.", "The band gap is indirect, from the zone-boundary point k = (0, 0.5, 1) to the zone-boundary point k = (0.5, 0, 0.5). The least direct gap lies at the zone-boundary point k = (0, 0.5, 1). Here k is in the reciprocal axes of the conventional cell.", "Spin–orbit coupling changes the gap by at most a third, and on average narrows the direct gaps by under a third of the least one, so the bands are taken not to be inverted by it."]}, "run_times": {"relaxation_and_ground_state": ["The learned potential PET-MAD, first guess at the structure, which DFT may not use (15 atoms): 18 s on 4 vCPUs (AMD EPYC).", "r²SCAN single point, 3 runs (15 atoms): from 9 s (50 k-points) to 14 s (5×5×5 k-mesh) on 4 vCPUs (AMD EPYC), summing to 36 s.", "r²SCAN relaxation (15 atoms, 3×3×3 k-mesh, 5 steps): 13 s on 4 vCPUs (AMD EPYC).", "r²SCAN single point with band energies (15 atoms, 4×4×4 k-mesh, bands at 62 k-points): 14 s on 16 vCPUs (AMD EPYC).", "r²SCAN single point with band energies (15 atoms, 4×4×4 k-mesh, bands at 22 k-points): 13 s on 4 vCPUs (AMD EPYC).", "r²SCAN+SOC single point with band energies, 2 runs (15 atoms, 50 k-points): 16 s (bands at 9 k-points) and 16 s (with a search for the band edges over many further k-points) on 16 vCPUs (AMD EPYC).", "Together these used 18 vCPU-minutes."]}}